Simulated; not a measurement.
{"property": "adsorption energy", "adsorbate": "HfCl4", "adsorbate_name": "hafnium tetrachloride", "adsorbate_formula": "Cl4Hf", "surface": "bare Pt(111)", "series": ["Adsorption of compounds of Hf on bare Pt(111), changing the ligands", "Adsorption of the compounds MCl4 on bare Pt(111), changing the central atom M", "Adsorption of HfCl4 on the close-packed faces of bare metals, changing the metal"], "definition": "The energy of the slab with one adsorbate, less those of the relaxed clean slab and the free adsorbate, so that a negative one means binding. It has no zero-point, thermal or spin–orbit term.", "method": "Plane-wave PAW DFT, with a dipole correction and Gaussian smearing of 0.2 eV, extrapolated to none. r²SCAN+rVV10 relaxed the slabs at a cutoff of 570 eV with a Γ-centred 3×3 mesh. rev-vdW-DF2 and vdW-DF2 each relaxed the lowest structure and its references again, with no search of its own (so a looser form may be lower in it) and with the slab scaled to its own lattice, at 510 eV (570 for vdW-DF2). The free adsorbate is in a box, at Γ with 0.01 eV of smearing. The DFT code's cutoffs are the middle of a smooth edge, and its single points have its search for lower electronic states. The slab's runs have no spin.", "slab": "The slab was cut from the bulk crystal, with 4 atomic layers. The lowest 2 are held at the bulk's places. Its cell has 64 Pt, and one adsorbate on one side, which is 0.94 per nm².", "search": "The learned potential PET-MAD with D3 and another learned potential proposed poses from 208 starts and 48 further moves. DFT took a few steps in 10 trials, and went on to relax 4. The search was for the whole molecule, and didn't look for its reactions, whose products may lie much lower. Starts were put in contact, so a barrier may lie between the gas and a structure here.", "known_errors": "Against 16 measured energies of NH₃ and small organic molecules on Cu, Ag, Au and Pt, r²SCAN+rVV10 failed our check. It missed them by 0.22 eV on average (31% of their mean), always binding too strongly, and changes between like cases by 0.22 eV (42%). The other methods' errors in the energies were 11% in rev-vdW-DF2, 34% in vdW-DF2 and 55% in RPBE (4 cases). None of those adsorbates had Cl or Hf. Against the RPA on its own structures, on Cu, Ru, Mo and TiN, r²SCAN+rVV10 bound molecules more strongly by 0.42 eV on average (44%, in 38 cases), and atoms and radicals by 0.45 eV (12%, in 17). rev-vdW-DF2 did so by 21% and 13%. In 70 random cases, two searches that were at least as thorough as this one differed by over 0.05 eV in five (by up to 1.2 eV, or about 50%), and in a sixth only one of them found a minimum with the molecule whole. So a lower structure is missed in a few per cent or more. In 25 cases, 1.3 to 2 times the area moved the energy by 0.02 eV on average (1%), and 0.19 at most. On ten metallic faces two more held layers moved CO's and O's energies by 0.06 eV on average (2%), and by 0.13 at most.", "notes": ["The energies here count from the unsheared slab, with the crystal's own stacking."], "adsorption_energy_eV": {"r²SCAN+rVV10": -2.01, "rev-vdW-DF2": -1.57, "vdW-DF2": -0.84}, "agreement": "The 3 functionals agree on the sign. They span 1.17 eV, or 58% of r²SCAN+rVV10's value.", "log10_of_the_desorption_rate_per_s": {"about": "Only an estimate, which takes the binding energy for the barrier. Its prefactor of 1e16 per second is assumed, and could be off by two or three powers of ten. Each 0.1 eV of error in the energy is about another, and r²SCAN+rVV10 mostly binds too strongly, so the true rate is probably higher, and may lie outside the range. A reaction may come first.", "150 °C": {"r²SCAN+rVV10": -8, "range_over_the_functionals": [-8, 6]}, "300 °C": {"r²SCAN+rVV10": -2, "range_over_the_functionals": [-2, 9]}}, "in_r²SCAN+rVV10": {"geometry": {"about": "A bond here is a distance within 0.4 Å of the sum of two covalent radii, or 0.3 Å with H.", "binding": "Its Hf is bonded to 2 Pt of the surface; 3 of its Cl are each bonded to 1 Pt of the surface.", "bonds_to_the_surface": {"adsorbate Hf (which had bonds to 4 Cl) to surface Pt": {"ang": [2.52, 2.96], "bond_index_ICOBI": [0.82, 0.21]}, "adsorbate Cl (which had bonds to 1 Hf) to surface Pt": {"ang": [2.42, 2.42, 2.55], "bond_index_ICOBI": [0.28, 0.28, 0.19]}}, "height_of_its_lowest_Hf_over_the_outermost_Pt_ang": 2.35, "its_most_changed_bonds_free_and_adsorbed_ang": {"Hf–Cl": [[2.3, 2.513], [2.3, 2.511], [2.3, 2.447], [2.3, 2.328]]}, "largest_move_in_the_slab_but_for_H_ang": {"Pt": 0.15}, "shortest_distance_to_its_periodic_images_ang": 7.21}, "parts_of_the_energy_eV": {"straining_the_slab": 0.21, "straining_the_adsorbate": 2.52, "joining_the_two_in_those_shapes": -4.74}, "rVV10's_term_within_the_whole_eV": -0.8, "bader_charges_e": {"net_on_the_adsorbate's_atoms": 0.16, "at_its_closest_bonds_before_and_after": {"adsorbate Hf (which had bonds to 4 Cl)": [2.39, 2.29], "adsorbate Cl (which had bonds to 1 Hf)": [-0.6, -0.5], "surface Pt": [-0.05, -0.4]}}, "dipole_of_the_free_adsorbate_debye": 0.01, "work_function_clean_and_covered_eV": [5.82, 5.87], "d_band_centre_of_the_clean_site_from_the_fermi_level_eV": {"Pt": -2.36}, "vibrations": {"about": "Harmonic and unscaled. The slab is fixed but for atoms bonded to the adsorbate (unless 6.5 or more times as heavy as their partner), so some modes are partly the slab's. The zero-point change is with all of it fixed. The adsorbed list has only modes with over 12% of their kinetic energy on the adsorbate. Modes against the surface are rough, and those under 100 cm⁻¹ aren't listed.", "free_per_cm": [398, 396, 396, 383, 103, 103, 103, 103, 103], "adsorbed_per_cm": [367, 297, 264, 256, 218, 200, 174, 147, 131, 121, 103, 103, 101], "change_of_zero_point_energy_on_adsorption_eV": 0.02}, "other_relaxed_structures": [{"binding": "Its Hf is bonded to 2 Pt of the surface; 2 of its Cl are each bonded to 1 Pt of the surface.", "closest_bonds": ["adsorbate Hf (which had bonds to 4 Cl) to surface Pt, 2.68 Å", "adsorbate Hf (which had bonds to 4 Cl) to surface Pt, 2.83 Å"], "energy_from_the_same_zero_eV": -2.0}], "structure": {"about": "In Å, from the slab's nearest atom, with z along the outward normal.", "cell_ang": [[11.102, 0.0, 0.0], [-5.551, 9.615, 0.0], [0.0, 0.0, 28.0]], "adsorbate": ["Hf 2.34 -0.86 2.26", "Cl 4.40 -2.28 2.41", "Cl 3.12 0.51 3.98", "Cl 0.07 0.23 2.41", "Cl 1.11 -2.97 2.49"], "nearest_atoms_of_the_slab": ["Pt 0.00 0.00 0.00", "Pt 4.22 -2.44 0.00", "Pt 2.84 0.04 -0.04", "Pt 1.37 -2.50 0.00", "Pt 0.00 -4.87 -0.12", "Pt 1.42 2.41 -0.11", "Pt 5.60 0.01 -0.12", "Pt 6.99 -2.43 -0.12", "Pt -1.37 2.40 -0.12", "Pt 2.80 -4.88 -0.12", "Pt -1.41 -2.45 -0.12", "Pt 5.59 -4.85 -0.11", "Pt -2.77 -0.02 -0.11"]}}, "as_the_other_functionals_relaxed_it": {"rev-vdW-DF2": {"lattice_longer_by_percent": 0.7, "bond_from_its_Hf_to_Pt_ang": 2.55}, "vdW-DF2": {"lattice_longer_by_percent": 4.9, "binding": "Its Hf is bonded to 2 Pt of the surface; 2 of its Cl are each bonded to 1 Pt of the surface.", "bond_from_its_Hf_to_Pt_ang": 2.85}}, "orbital_levels_from_the_vacuum_eV": {"about": "An empty level within 1.2 eV of the vacuum is left out.", "r²SCAN+rVV10": {"free_adsorbate": {"highest_filled": -8.66, "lowest_empty": -2.77}}}, "runs_below": "They are those on the slab with its adsorbate, and any that ran out of memory. The references' had like inputs, and are left out with their warnings. The first steps were stopped after six on purpose, which the DFT code can call a failure.", "run_times": ["relaxations with a learned potential, and not DFT (69 atoms): 30 s on one shared H100.", "search for poses with the learned potential PET-MAD-S 1.6.0 and D3 (69 atoms): 575 s on 16 vCPUs (AMD EPYC).", "r²SCAN+rVV10 first steps from several poses in the DFT code, 3 runs (69 atoms): 519 to 1,590 s each on 8 vCPUs (AMD EPYC).", "r²SCAN+rVV10 relaxation, 2 runs (69 atoms): 292 to 499 s each on 8 vCPUs (AMD EPYC).", "r²SCAN+rVV10 forces at displaced structures, for vibrations, in the DFT code (69 atoms): 9,033 s on 8 vCPUs (AMD EPYC).", "r²SCAN+rVV10 single point, 3 runs (69 atoms): 471 to 971 s each on 8 vCPUs (AMD EPYC).", "rev-vdW-DF2 relaxation (69 atoms): 356 s on 8 vCPUs (AMD EPYC).", "rev-vdW-DF2 single point (69 atoms): 148 s on 8 vCPUs (AMD EPYC).", "vdW-DF2 relaxation (69 atoms): 824 s on 8 vCPUs (AMD EPYC).", "vdW-DF2 single point (69 atoms): 79 s on 16 vCPUs (AMD EPYC)."]}